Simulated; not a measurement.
{"formula": "ThCu3Al2", "space_group": "Cmmm", "property": "optical response and colour of a metal", "method": {"name": "r²SCAN", "program": "dft", "known_error": "In our tests on 21 metals, its reflectance near 633 nm missed the measured one by 4 percentage points in the median, but by 19 to 28 in copper, TiN and AuAl₂, and in an earlier test by 38 in VN."}, "notes": ["The spectrum is that of independent particles, without local fields or spin–orbit coupling. The free electrons' damping isn't calculated, but taken as 0.1 eV. The transitions between bands are smeared by 0.1 eV, and their lifetimes, which would smooth peaks and dips, are left out.", "A reflectance is a flat surface's at normal incidence, and the colour is that of its mirror reflection in daylight. They and ε are means over polarisations. The film is free-standing and has that mean ε, and the sunlight is AM1.5G. The sphere is far smaller than the wavelength, and a value for a range is a mean over photon energy.", "r²SCAN puts the filled d bands of Cu too high, so any transitions from them begin too low, in a true metal by some tenths of an eV.", "The lowest plasmon is taken as the first energy at which ε₁ rises through zero with an ε₂ under 2, or under 5 if that zero is sharp. The strongest peak of energy loss can lie far higher. Over 8 eV ε₁ often grazes zero, so the plasmon can be many eV wide, and another zero could have counted. Its energy hasn't been tested against measurement."], "structure": {"cell": {"a": 5.317, "b": 8.917, "c": 4.15}, "sites": [["Th", "2a", 0, 0, 0], ["Cu", "2c", 0.5, 0, 0.5], ["Cu", "4i", 0, 0.3383, 0], ["Al", "4f", 0.25, 0.25, 0.5]], "relaxed_in": "r²SCAN", "starting_structure": "a guess, made by putting other elements into another crystal's structure, and relaxing or resizing it with learned potentials"}, "values": {"unscreened_plasma_energy_of_free_electrons_eV": 4.27, "least_unscreened_plasma_energy_over_polarisations_eV": 4.04, "polarisation_of_plasmon_and_onset": "along a", "lowest_plasmon_eV": 14.95, "interband_onset_eV": null, "reflectance_percent": {"450 nm": 59, "550 nm": 60, "633 nm": 59, "650 nm": 59}, "permittivity_at_633_nm": {"ε1": -2.0, "ε2": 26}, "interband_ε2": {"0.5 eV": 55, "0.75 eV": 38, "1 eV": 34, "1.25 eV": 31, "1.5 eV": 31, "2 eV": 26, "3 eV": 12, "5 eV": 11}, "plasmonic_quality_−ε1/ε2_at_633_nm": 0.08, "colour_CIELAB": {"L*": 82, "a*": -1, "b*": 1, "C*": 2}, "sunlight_absorbed_by_an_opaque_piece_percent": 39, "daylight_through_a_10_nm_film_percent": 18, "width_of_hyperbolic_range_eV": 0.0, "absorption_of_a_small_sphere_in_water_um2_per_um3": {"400 to 700 nm": 15, "700 to 1350 nm": 4.4}, "mean_interband_ε2_from_800_to_2500_nm": 35}, "ground_state": {"method": "r²SCAN", "program": "dft", "energy_above_hull_meV_per_atom": 0, "magnetic_order": "none"}, "notes_on_the_results": {"notes": ["The free electrons' plasma energy is 4.27 eV (4.6 along a, 4.0 along b and 4.1 along c). The plasmon is given for light polarised along a, where the crystal conducts best. With the transitions between bands, the lowest plasmon lies at 14.95 eV, where that polarisation's ε₁ rises through zero and ε₂, with the free electrons' part, is 0.53.", "Up to 8 eV, the mean ε₂ of the transitions between bands has a local peak of 12 at 5.2 eV. For light polarised along a, the ε₂ of the transitions between bands is already over 1 at 0.3 eV, the lowest energy that is looked at, so no onset is given. A clear window, in which it stays under 1 just above the plasmon, is looked for only where the plasmon lies under 5 eV.", "At 633 nm, depending on the polarisation, it reflects 61% along a, 61% along b and 56% along c, a contrast of 5 points.", "The absorption of a small sphere of it in water has no strong, clear peak between 0.5 and 5 eV, but rises to 44 μm² per μm³ by 5 eV. The sphere's plasmon needs ε₁ near −3.5 and a small ε₂.", "From 4.20 eV to 5.17 eV, ε₁ is negative for one polarisation and positive for another, and that is the widest of several such stretches. But to count as hyperbolic it has to be larger in size than ε₂ in both, and no such range is 0.05 eV wide. Within that stretch it comes nearest at 5.10 eV, where ε is −1.0 + 9.9i along a, −1.5 + 11i along b and 1.9 + 13i along c."]}, "run_times": {"this_property": ["r²SCAN single point with independent-particle optics (6 atoms, 576 k-points, 144-point k-mesh for the optics, 81 bands, k·p interpolation between the k-points): 23 s on 4 vCPUs (AMD EPYC)."]}}